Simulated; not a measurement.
{"formula": "Cs3ThI7", "space_group": "Cm", "property": "orbital make-up of the electronic states", "method": {"name": "r²SCAN+rVV10, with Löwdin's projections of the states", "program": "our DFT code", "known_error": "In our tests on 61 crystals, our DFT code and VASP agreed within 0.05 eV on a centre and 1 point on a share nine times in ten, but another choice of orbitals often changes a share by 10 to 60% of itself, and typically moves a centre by 0.1 eV, or by 0.3 for an early metal's d and 0.7 for a metal's p."}, "notes": ["Our DFT code projects the states on free atoms' orbitals, made orthogonal by Löwdin's method, and our own script averages over energy, so counts and shares are approximate.", "A shell's centre is the mean energy of the middle 80% of its filled states, over all its element's atoms, and its marks are the means around their 10% and 90% points. Its count includes its share of the bonds, so a formally empty shell has one too.", "Energies are from the valence-band top, and states are counted down to −12 eV, or −17 for Cs 5p, Th 6d and I 5p. A shell may have gaps between its marks, so its centre is a mean and needn't be a level. Weight in a distant band can pull a mark far out, and the centre too.", "The shares of the highest filled and the lowest empty state are means over any states that are degenerate with them. Those within 0.3 eV can differ, since a flatter band nearby can outweigh that state.", "In reality the 5f states of Th are much changed by spin–orbit coupling and by correlation, which are left out, so their figures are only a rough guide.", "The rest of the states lies in shells that aren't named, such as most elements' outer s, or in no orbital, as between the atoms. Most metals' empty p shells aren't projected on, so their neighbours' counts and shares take in part of that weight.", "The empty d shell of Cs isn't projected on, so the other atoms' shares take in part of that weight.", "The d shell of Th is wide enough to take in part of the neighbours' states, so its weight in the filled states can be too high.", "The f shell of Th is empty in the free atom, so its count is mixed in from other states, and its weight in the filled states depends much on the projection.", "r²SCAN puts the empty f levels of Th too low, so their share of the lowest empty states can be too high.", "These states are calculated without spin–orbit coupling, which would split Cs 5p, I 5p, Th 5f and Th 6d.", "The remaining notes are on the crystal's structure and ground state.", "The gap of a halide in r²SCAN+rVV10 is typically 25 to 35% too narrow, by our tests.", "With spin–orbit coupling a gap in r²SCAN+rVV10 is usually too narrow, so it needn't be nearer the real one than the gap without."], "values": {"filled_shells": {"Cs 5p": {"electrons_per_atom": 6.0, "centre_eV": -7.82, "lower_mark_eV": -7.9, "upper_mark_eV": -7.7}, "Th 6d": {"electrons_per_atom": 2.2, "centre_eV": null, "lower_mark_eV": null, "upper_mark_eV": -1.8}, "Th 5f": {"electrons_per_atom": 0.6, "centre_eV": -1.4, "lower_mark_eV": -3.2, "upper_mark_eV": -0.9}, "I 5p": {"electrons_per_atom": 5.5, "centre_eV": -1.56, "lower_mark_eV": -2.6, "upper_mark_eV": -0.5}}, "shares_within_0.3_eV_of_the_valence_band_top_percent": {"I 5p": 98, "the rest": 2}, "shares_within_0.3_eV_of_the_conduction_band_bottom_percent": {"Th 5f": 91, "I 5p": 3, "Th 6d": 3, "the rest": 3}, "shares_of_the_highest_filled_state_percent": {"I 5p": 98, "Th 6d": 1, "the rest": 1}, "shares_of_the_lowest_empty_state_percent": {"Th 5f": 94, "I 5p": 2, "the rest": 4}}, "structure": {"cell": {"a": 12.846, "b": 11.325, "c": 9.875, "beta": 127.2}, "sites": [["Cs", "2a", 0, 0, 0], ["Cs", "4b", 0.0204, 0.2892, 0.6188], ["Th", "2a", 0.5673, 0, 0.1712], ["I", "2a", 0.3646, 0, 0.2458], ["I", "2a", 0.7219, 0, 1.0235], ["I", "2a", 0.8598, 0, 0.5307], ["I", "4b", 0.1272, 0.2421, 0.3306], ["I", "4b", 0.3734, 0.1714, 0.8597]], "relaxed_in": "r²SCAN+rVV10", "starting_structure": "a calculated one from the Alexandria database"}, "ground_state": {"method": "r²SCAN+rVV10", "program": "our DFT code", "energy_above_hull_meV_per_atom": 83, "magnetic_order": "none"}, "notes_on_the_results": {"notes": ["Part of Th 6d lies far down, among the s bands, which pull its lower mark down to −10.8 eV, and can pull its centre too, which comes out at −3.09 eV, so neither is given as a value.", "The highest energy at which Cs 5p holds most of the states is −7.70 eV, and the next band begins 4.45 eV above that."]}, "run_times": {"this_property": ["Our DFT code, r²SCAN+rVV10 single point with density of states (11 atoms, 4×4×4 k-mesh, 8×8×8 k-mesh for the density of states): 2.5 min on 16 vCPUs (Intel Xeon)."]}}